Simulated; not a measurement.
{"formula": "SrFeCr2O8", "space_group": "C2/m", "property": "relaxed structure and formation energy", "method": {"name": "r²SCAN+U (U = 2.5 eV on Fe and 1 eV on Cr)", "program": "dft", "known_error": "On oxides and halides with a U in our tests, it missed measured formation enthalpies by 0.03 eV per atom and volumes by 1% on average. Its competing phases and elements may have used any of our builds. Put on one zero, their energies agreed within 0.13 meV per atom in nine of ten, but about one magnetic run in fifty ended in another state."}, "notes": ["A learned potential took the relaxation's first steps, and DFT finished it. No distortion of lower symmetry was looked for, except any that an order of spins or orbitals brings, so the crystal may be unstable against one.", "The hull is built from a list of measured and predicted phases of these elements, in the same method. Most of those were relaxed by a learned potential and then loosely by DFT, which in a few left the potential's cell as it was.", "The energies of the metals with a U, and of O₂, F₂ and Cl₂, each have a shift that is fitted to measured formation enthalpies.", "A label such as O1 counts that element's sites, in the structure's order.", "The formation energy is relative to fcc Sr (ferromagnetic in r²SCAN, unlike the real metal; the moments lower that metal by about 8 meV per Sr atom), Fe's fitted energy, Cr's fitted energy and O₂'s fitted energy.", "Our list of phases has no other structure of this formula, so none was compared.", "In our tests on oxides, the gap in r²SCAN with a U missed measured ones by 0.5 eV on average, and was about as often too wide as too narrow.", "r²SCAN+U can choose the wrong magnetic order, or give one to a crystal that really has none.", "With a U, an order of the d orbitals can distort a crystal far more than it really does."], "caution": "Some of these results are doubtful; see the notes after them.", "structure": {"cell": {"a": 9.466, "b": 5.416, "c": 6.837, "beta": 91.35}, "sites": [["Sr", "2a", 0, 0, 0], ["Fe", "2c", 0, 0, 0.5], ["Cr", "4i", 0.3305, 0, 0.7696], ["O", "4i", 0.1614, 0, 0.699], ["O", "4i", 0.3387, 0, 0.0063], ["O", "8j", 0.0891, 0.2508, 0.3081]], "relaxed_in": "r²SCAN+U (U = 2.5 eV on Fe and 1 eV on Cr)", "before_relaxation": {"source": "a calculated one from the Alexandria database", "space_group": "P-3m1", "cell": {"a": 5.555, "c": 6.872}, "sites": [["Sr", "1a", 0, 0, 0], ["Fe", "1b", 0, 0, 0.5], ["Cr", "2d", "1/3", "2/3", 0.23], ["O", "2d", "1/3", "2/3", 0.9911], ["O", "6i", 0.1677, 0.8323, 0.3044]]}}, "values": {"formation_energy_eV_per_atom": -2.047, "energy_above_hull_meV_per_atom": 74, "band_gap_eV": 0.88, "gap_is_direct": false, "least_direct_gap_eV": 0.95, "density_g_per_cm3": 3.56, "volume_Å3_per_atom": 14.6, "magnetic_order": "ferromagnetic", "kind_of_order_is_decided_in_this_method": false, "net_moment_μB_per_formula_unit": 4.0, "dimensions_of_bonding": 3, "is_polar": false, "nearest_neighbours_Å": {"Cr–O": 1.62, "Fe–O": 2.02, "Sr–O": 2.59}, "neighbours": {"Sr": "12 O (6 at 2.59 to 2.63 and 6 at 3.11 to 3.21 Å)", "Fe": "6 O (2 at 2.02 and 4 at 2.08 Å) [FeO₆ octahedron, angles 82 to 98°]", "Cr": "4 O (1 at 1.62, 2 at 1.64 and 1 at 1.66 Å) [CrO₄ tetrahedron]", "O1": "1 Cr at 1.66 Å, 1 Fe at 2.02 Å (Cr–O–Fe 155°) and 1 Sr at 2.59 Å", "O2": "1 Cr at 1.62 Å and 3 Sr (2 at 3.11 and 1 at 3.21 Å)", "O3": "1 Cr at 1.64 Å, 1 Fe at 2.08 Å (Cr–O–Fe 160°) and 1 Sr at 2.63 Å"}, "shortest_distances_of_other_pairs_Å": {"Sr–Fe": 3.42, "Sr–Cr": 3.5, "Fe–Cr": 3.59}, "lowest_mixture_of_other_formulas": [{"formula": "SrCrO4", "space_group": "P2_1/c", "share_of_atoms": 0.5, "formation_energy_eV_per_atom": -2.479, "structure_is_from": "the Materials Project"}, {"formula": "Fe2Cr3O12", "space_group": "Pbcn", "share_of_atoms": 0.236, "formation_energy_eV_per_atom": -1.631, "structure_is_from": "the Materials Project"}, {"formula": "Fe2O3", "space_group": "R-3c", "share_of_atoms": 0.139, "formation_energy_eV_per_atom": -1.703, "structure_is_from": "the Materials Project"}, {"formula": "CrO2", "space_group": "P4_2/mnm", "share_of_atoms": 0.125, "formation_energy_eV_per_atom": -2.077, "structure_is_from": "the Materials Project"}], "energy_above_that_mixture_meV_per_atom": 74}, "notes_on_the_results": {"notes": ["The crystal's relaxation began in space group P-3m1 with 12 atoms in the primitive cell, and didn't keep that symmetry.", "Through its 12 O, Sr shares faces with 2 Fe, and edges with 6 Sr and 6 Cr. Through its 6 O, Fe shares faces with 2 Sr, and corners with 6 Cr. Through its 4 O, Cr shares edges with 3 Sr, and corners with 3 Fe.", "The magnetic order is undecided, since an order that lay near or below parallel spins in rougher runs has no final run on this structure.", "Occupations of the d shells' natural orbitals, out of 1 for each spin, with U = 1 eV on Cr and 2.5 eV on Fe: Fe, majority 0.99 × 3, 0.97 × 2 and minority 0.90, 0.13, 0.09, 0.04 × 2; Cr, majority 0.45 × 3, 0.43, 0.42 and minority 0.45, 0.44, 0.43, 0.42, 0.41.", "The electrons with a U may settle in several states, and this is the lowest that a search found in this cell. The orbitals with a U have less symmetry than the starting structure, and the atoms were free to follow.", "The band gap is indirect, from a point near k = (0.03, 0.43, −0.45) to Γ. Both edges of the gap belong to the minority spin. The least direct gap within one spin lies at the zone-boundary point k = (0.5, 0.5, 0). Here k is in the reciprocal axes of the conventional cell."]}, "run_times": {"relaxation_and_ground_state": ["The learned potential PET-OMat, first guess at the structure, which DFT may not use (12 atoms): 10 s on 4 vCPUs (Intel Xeon).", "r²SCAN+U single point (12 atoms, 72 k-points, spin-polarised): 21 s on 4 vCPUs (AMD EPYC).", "r²SCAN+U search for the lowest filling of the orbitals, 4 runs (spin-polarised, light settings): from 61 s (12 atoms, 18 k-points) to 4.0 min (24 atoms, 8 k-points) on 4 vCPUs (AMD EPYC), summing to 9.1 min.", "r²SCAN+U single point, 10 runs (12 atoms): from 11 s (72 k-points, light settings) to 27 s (60 k-points, spin-polarised) on 4 vCPUs (AMD EPYC), summing to 2.8 min.", "r²SCAN+U single point, 12 runs (spin-polarised): from 10 s (24 atoms, 18 k-points, light settings) to 31 s (12 atoms, 245 k-points) on 16 vCPUs (AMD EPYC), summing to 4.0 min.", "r²SCAN+U relaxation, 8 runs (spin-polarised): from 13 s (12 atoms, 120 k-points, 3 steps) to 2.3 min (24 atoms, 60 k-points, 13 steps) on 16 vCPUs (AMD EPYC), summing to 7.1 min.", "r²SCAN+U single point with band energies, 2 runs (12 atoms, 245 k-points, spin-polarised): 29 s (bands at 387 k-points) and 33 s (bands at 66 k-points) on 16 vCPUs (AMD EPYC).", "Together these used 4.1 vCPU-hours."]}}